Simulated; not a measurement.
{"formula": "La3Ir2Zn4", "space_group": "C2/m", "property": "electric field gradients and quadrupole couplings", "method": {"name": "r²SCAN", "program": "dft", "known_error": "These runs use's own PAW data, which differ from the ground state's."}, "notes": ["The gradients are for atoms at rest. Vzz is the tensor's principal value of largest size. A coupling is the size of eQVzz/h, for the isotope's tabulated quadrupole moment Q (Stone, IAEA, INDC(NDS)-0833, 2021). A site's number counts its element's sites in the structure's order.", "Spin–orbit coupling is left out, which can move the gradients at and beside Ir. In our tests it moved some heavy elements' by next to nothing, and Bi's in Bi₂Se₃ by over half."], "caution": "Some of these results are doubtful; see the notes after them.", "structure": {"cell": {"a": 11.528, "b": 4.24, "c": 8.695, "beta": 110.25}, "sites": [["La", "2a", 0, 0, 0], ["La", "4i", 0.3144, 0, 0.3524], ["Ir", "4i", 0.3884, 0, 0.7311], ["Zn", "4i", 0.0345, 0, 0.372], ["Zn", "4i", 0.2785, 0, 0.9438]], "relaxed_in": "r²SCAN", "starting_structure": "a calculated one from the Alexandria database"}, "values": {"sites": {"La1": {"Vzz_1e21_V_per_m2": -4.89, "asymmetry": 0.69, "isotope": "139La", "quadrupole_coupling_size_MHz": 24.4, "highest_NQR_line_MHz": 4.96}, "La2": {"Vzz_1e21_V_per_m2": -3.59, "asymmetry": 0.22, "isotope": "139La", "quadrupole_coupling_size_MHz": 17.9, "highest_NQR_line_MHz": 3.81}, "Ir": {"Vzz_1e21_V_per_m2": 27.8, "asymmetry": 0.97, "Vzz_axis": "at 80° to its shortest bond (to Zn)", "isotope": "191Ir", "quadrupole_coupling_size_MHz": 548, "highest_NQR_line_MHz": 314}, "Zn1": {"Vzz_1e21_V_per_m2": 8.77, "asymmetry": 0.26, "isotope": "67Zn", "quadrupole_coupling_size_MHz": 25.9, "highest_NQR_line_MHz": 7.66}, "Zn2": {"Vzz_1e21_V_per_m2": 9.31, "asymmetry": 0.71, "isotope": "67Zn", "quadrupole_coupling_size_MHz": 27.5, "highest_NQR_line_MHz": 7.61}}}, "ground_state": {"method": "r²SCAN", "program": "dft", "energy_above_hull_meV_per_atom": 18, "magnetic_order": "none"}, "notes_on_the_results": {"notes": ["By Löwdin's projections in the DFT code, Ir's d orbitals hold 8.30 electrons, and dxy + dx²−y² − (dxz + dyz)/2 − dz² is 0.00, with z along the axis of Vzz. These counts move charge from anions to cations, so they compare only between sites with like neighbours, and to about 0.03 electron. A positive imbalance makes Vzz more positive, but uneven p orbitals, which aren't counted, often outweigh it.", "The gradient at Ir is less sure than the known error says.", "At La1, La2, Zn1 and Zn2, a coarser mesh of k-points may change the gradient by up to a quarter, or by 0.04 × 10²¹ V/m² where it is small.", "Where the asymmetry is near 1, Vzz's sign and axis say little."]}, "run_times": {"this_property": ["r²SCAN single point with electric field gradients (9 atoms, 2,304 k-points): 79 s on 16 vCPUs (Intel Xeon).", "r²SCAN single point with electric field gradients on a coarser k-mesh as a check (9 atoms, 972 k-points): 2.6 min on 4 vCPUs (Intel Xeon).", "r²SCAN single point (9 atoms, 480 k-points): 19 s on 16 vCPUs (AMD EPYC).", "Together these used 36 vCPU-minutes."]}}